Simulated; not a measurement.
{"formula": "PdVSe5", "space_group": "Cmcm", "property": "band gap", "method": {"name": "HSE06, without phonons or spin–orbit coupling", "program": "dft", "known_error": "In our tests HSE06 closed several narrow gaps, of up to 0.3 eV, and an optical one of 0.75 eV. A zero can also be false where the real crystal has a lower symmetry."}, "notes": ["The calculation keeps the crystal's symmetry, so it could miss a gap that needs orbitals or charges to order, or atoms to pair."], "values": {"band_gap_eV": 0.0}, "structure": {"cell": {"a": 3.366, "b": 12.386, "c": 14.233}, "sites": [["Pd", "4a", 0, 0, 0], ["V", "4c", 0, 0.4896, 0.25], ["Se", "4c", 0, 0.8388, 0.25], ["Se", "8f", 0, 0.0979, 0.1545], ["Se", "8f", 0, 0.3874, 0.0873]], "relaxed_in": "r²SCAN+rVV10", "starting_structure": "a guess, made by putting other elements into a known structure and scaling its cell"}, "ground_state": {"method": "r²SCAN+rVV10", "program": "dft", "energy_above_hull_meV_per_atom": 69, "band_gap_eV": 0.0, "magnetic_order": "none"}, "run_times": {"this_property": ["HSE06 single point with band energies (14 atoms, 54 k-points, bands at 9 k-points): 2.0 min on 16 vCPUs (Intel Xeon).", "HSE06 single point (14 atoms, 54 k-points): 35 s on 16 vCPUs (Intel Xeon).", "Together these used 42 vCPU-minutes."]}}